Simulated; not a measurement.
{"formula": "Mg2Pd5GaSi2", "space_group": "P4/mbm", "property": "orbital make-up of the electronic states", "method": {"name": "r²SCAN, with Löwdin's projections of the states", "program": "our DFT code", "known_error": "In our tests on 61 crystals, our DFT code and VASP agreed within 0.05 eV on a centre and 1 point on a share nine times in ten, but another choice of orbitals often changes a share by 10 to 60% of itself, and typically moves a centre by 0.1 eV, or by 0.3 for an early metal's d and 0.7 for a metal's p."}, "notes": ["Our DFT code projects the states on free atoms' orbitals, made orthogonal by Löwdin's method, and our own script averages over energy, so counts and shares are approximate.", "A shell's centre is the mean energy of the middle 80% of its filled states, over all its element's atoms, and its marks are the means around their 10% and 90% points. Its count includes its share of the bonds, so a formally empty shell has one too.", "Energies are from the Fermi level, and states are counted down to −12 eV, or −17 for Ga 4s, Ga 4p and Si 3p. A shell may have gaps between its marks, so its centre is a mean and needn't be a level. Weight in a distant band can pull a mark far out, and the centre too.", "Densities of states are of both spins, and are converged to about 5%, except beside narrow peaks and in dips. Those at the Fermi level are averaged over about 0.1 eV, so beside a steep edge they take in its tail.", "The rest of the states lies in shells that aren't named, such as most elements' outer s, or in no orbital, as between the atoms. Most metals' empty p shells aren't projected on, so their neighbours' counts and shares take in part of that weight."], "values": {"filled_shells": {"Pd 4d": {"electrons_per_atom": 9.4, "centre_eV": -3.86, "lower_mark_eV": -5.8, "upper_mark_eV": -2.2}, "Ga 4s": {"electrons_per_atom": 1.2, "centre_eV": -7.19, "lower_mark_eV": -8.5, "upper_mark_eV": -2.6}, "Ga 4p": {"electrons_per_atom": 2.4, "centre_eV": -3.37, "lower_mark_eV": -6.7, "upper_mark_eV": -0.6}, "Si 3p": {"electrons_per_atom": 3.0, "centre_eV": -4.5, "lower_mark_eV": -6.8, "upper_mark_eV": -0.7}}, "states_at_the_fermi_level_per_eV_per_atom": 0.31, "mean_states_per_eV_per_atom_in_ranges_from_the_fermi_level": {"−1.5 to 0 eV": 0.35, "−0.3 to 0 eV": 0.34, "0 to 0.3 eV": 0.3, "0 to 1.5 eV": 0.26}, "shares_at_the_fermi_level_percent": {"Pd 4d": 31, "Si 3p": 29, "Ga 4p": 10, "Ga 4s": 2, "the rest": 28}, "states_at_the_fermi_level_per_eV_per_atom_of_its_element": {"Pd 4d": 0.19, "Ga 4s": 0.064, "Ga 4p": 0.32, "Si 3p": 0.45}}, "structure": {"cell": {"a": 9.615, "c": 3.364}, "sites": [["Mg", "4g", 0.1705, 0.6705, 0], ["Pd", "2c", 0, 0.5, 0.5], ["Pd", "8j", 0.072, 0.2024, 0.5], ["Ga", "2a", 0, 0, 0], ["Si", "4g", 0.3703, 0.8703, 0]], "relaxed_in": "r²SCAN", "starting_structure": "a calculated one from the Alexandria database"}, "ground_state": {"method": "r²SCAN", "program": "our DFT code", "energy_above_hull_meV_per_atom": 69, "magnetic_order": "none"}, "notes_on_the_results": {"notes": ["Within 1.5 eV of the Fermi level the density of states, per eV and atom and averaged over about 0.1 eV, is highest (0.58) at −0.45 eV. It stays above half of that from −0.97 to +0.58 eV. Within 1.5 eV of the Fermi level it is lowest (0.15) at +1.00 eV."]}, "run_times": {"this_property": ["Our DFT code, r²SCAN single point with density of states (20 atoms, 176 k-points, 980-point k-mesh for the density of states): 88 s on 16 vCPUs (Intel Xeon)."]}}